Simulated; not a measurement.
{"formula": "Cs2MnI4", "space_group": "P2_1/m", "property": "band gap", "method": {"name": "HSE06, without phonons or spin–orbit coupling, but for the values that name the coupling", "program": "dft"}, "notes": ["Whether the gap is direct is judged in the zone of the magnetic cell, which is twice as large as the crystal's primitive cell and folds its bands.", "Excitations within a partly filled d shell can absorb light far below this gap.", "That is with the moments along c, and is only an estimate, since a magnet's band edges may be other states in the two methods.", "The remaining notes are on the crystal's structure and ground state.", "r²SCAN+U+rVV10 can choose the wrong magnetic order, or give one to a crystal that really has none."], "caution": "The crystal's structure or ground state is in some doubt; see the notes after the results.", "values": {"band_gap_eV": 4.41, "gap_type": "direct", "least_direct_gap_eV": 4.41, "band_gap_with_spin_orbit_eV": 4.23, "sizes_of_the_largest_moments_within_atomic_spheres_μB": {"Mn": 4.49}}, "structure": {"cell": {"a": 7.73, "b": 8.198, "c": 10.942, "beta": 110.39}, "sites": [["Cs", "2e", 0.1847, 0.25, 0.4049], ["Cs", "2e", 0.3069, 0.25, 0.9675], ["Mn", "2e", 0.6853, 0.25, 0.778], ["I", "2e", 0.854, 0.25, 0.0436], ["I", "2e", 0.9167, 0.25, 0.6425], ["I", "4f", 0.4568, 0.5096, 0.7128]], "relaxed_in": "r²SCAN+U+rVV10 (U = 1.7 eV on Mn)", "starting_structure": "a calculated one, made by putting other elements into a structure from the Materials Project or the Crystallography Open Database and relaxing it with the learned potential PET-OMat"}, "ground_state": {"method": "r²SCAN+U+rVV10", "program": "dft", "energy_above_hull_meV_per_atom": 5, "band_gap_eV": 3.75, "band_gap_with_spin_orbit_eV": 3.57, "magnetic_order": "antiferromagnetic"}, "notes_on_the_results": {"notes": ["The gap with spin–orbit coupling is HSE06's, less the 0.18 eV that the coupling takes from the gap in r²SCAN+U+rVV10 on this structure.", "The remaining notes are on the crystal's structure and ground state.", "The ground state's band edges weren't searched for again with spin–orbit coupling, so its gap with that may be too wide."], "on_the_method": {"known_error": "We have no test on such salts of divalent manganese, and in our tests on ten ionic halides without moments, to which it gave 4 to 6 eV, HSE06 was 1.1 to 2.6 eV narrower than the measured band gap."}}, "run_times": {"this_property": ["HSE06 single point with band energies (28 atoms, 5 k-points, bands at 7 k-points, spin-polarised): 85 s on 32 vCPUs (Intel Xeon)."]}}